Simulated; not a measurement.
{"formula": "YIr3B2", "space_group": "P6/mmm", "property": "electron–phonon coupling and superconductivity", "method": {"name": "Harmonic phonons and their coupling to the electrons by linear response in r²SCAN, without spin–orbit coupling, and then the isotropic Eliashberg equations, with an assumed μ* of 0.13, the conventional value (arXiv:cond-mat/9604124), which we take at the phonons' root mean square energy", "program": "dft", "known_error": "In our tests on 39 superconductors it gave 0.3 to 5.5 times the measured transition temperature, and typically 1.3 times, on 20 its λ was typically 1.5 times the value inferred from experiment, and a few metals that hardly superconduct, or don't, got transitions of up to 12 K."}, "notes": ["The mesh of phonons stands for a supercell 12 Å wide. The electrons' smearing of 0.4 eV, with which the phonons were calculated, can hide a weak charge-density wave. For the sums over the Fermi surface, the phonons and their coupling were interpolated onto a much denser mesh.", "Spin–orbit coupling is left out, which may matter with Ir.", "Our own script gets the gap at 0 K, which is Δ and not 2Δ, from the isotropic transition by Mitrović's fit, the coherence length from that gap, and the penetration depth from λ and the plasma energy, as means over directions for a crystal without defects."], "caution": "Some of these results are doubtful; see the notes after them.", "values": {"electron_phonon_coupling_lambda": 0.98, "lambda_by_the_element_that_moves": {"Y": 0.09, "Ir": 0.77, "B": 0.12}, "three_lowest_branches_share_of_lambda_percent": 65, "most_strongly_coupled_share_of_the_zone_that_gives_half_of_lambda_percent": 26, "superconducting_temperature_K": 5.9, "superconducting_temperature_at_other_mu_star_K": {"0.10": 7.2, "0.16": 4.9}, "superconducting_temperature_anisotropic_K": 7.3, "superconducting_temperature_by_mcmillans_formula_K": 6.5, "superconducting_temperature_by_allen_and_dynes_formula_K": 6.9, "superconducting_gap_meV": 0.97, "gap_spread_percent": 95, "london_penetration_depth_nm": 63, "coherence_length_nm": 62, "sommerfeld_coefficient_with_phonon_enhancement_mJ_per_K2_per_mol_of_formula_units": 8.5, "states_of_both_spins_at_fermi_level_per_eV_per_atom": 0.3, "plasma_energy_eV": 4.4, "root_mean_square_fermi_speed_1e6_m_per_s": 0.57, "coupling_weighted_logarithmic_mean_phonon_energy_meV": 9.7, "coupling_weighted_root_mean_square_phonon_energy_meV": 21, "lambda_times_mean_square_phonon_energy_meV2": 420, "phonon_energy_below_which_half_of_lambda_lies_meV": 7.5, "highest_phonon_energy_meV": 90}, "structure": {"cell": {"a": 5.444, "c": 3.125}, "sites": [["Y", "1a", 0, 0, 0], ["Ir", "3g", 0.5, 0, 0.5], ["B", "2c", "1/3", "2/3", 0]], "relaxed_in": "r²SCAN", "starting_structure": "a measured one from the Crystallography Open Database"}, "ground_state": {"method": "r²SCAN", "program": "dft", "energy_above_hull_meV_per_atom": 13, "magnetic_order": "none"}, "notes_on_the_results": {"notes": ["The anisotropic transition temperature is from equations that let the gap vary over the Fermi surface, and follow the density of states away from the Fermi level. At a quarter of that temperature, the middle 90% of the states at the Fermi level have gaps of 0.62 to 1.64 meV, a spread of 95% of their mean.", "With an eighth of the points on the mesh for the Fermi surface, λ comes out within 1%, and the transition within 0.1 K. The full mesh's density of states is within 3% of the converged one. The phonons' own mesh wasn't refined. At q = (0.5, 0, 0) and q = (0.5, 0, 0.5) in the reciprocal axes of the cell that is given, where a distortion would double the primitive cell, the phonons are merely interpolated, so an instability there could be missed.", "The remaining notes are on the crystal's structure and ground state.", "The crystal's relaxation began in space group C2/m with 6 atoms in the primitive cell, and ended within 0.03 Å of the higher symmetry of space group P6/mmm."]}, "run_times": {"this_property": ["r²SCAN single point, 2 runs (6 atoms): 4 s (200 k-points) and 9 s (1,296 k-points) on 4 vCPUs (Intel Xeon).", "r²SCAN relaxation (6 atoms, 588 k-points, 4 steps): 9 s on 4 vCPUs (Intel Xeon).", "r²SCAN DFPT electron–phonon coupling with its ground state, Boltzmann resistivity and Eliashberg equations (6 atoms, 972 k-points, 36-point q-mesh, 18,432-point fine k- and q-mesh): 6.5 min on 60 vCPUs (Intel Xeon).", "Together these used 6.6 vCPU-hours."]}}